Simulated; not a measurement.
{"formula": "Cs3Cd2PuBr9", "space_group": "P-3m1", "property": "magnetic ground state among collinear orders", "method": {"name": "r²SCAN+rVV10", "program": "dft", "known_error": "On compounds of Ce, Yb and the actinides in our tests, it told rightly whether a magnet has a net moment or is an antiferromagnet in 29 of 41, and gave moments to 30 of 43 that have no magnetic order."}, "notes": ["The moments are spins alone, and a site's is that within a sphere whose radius is about 0.4 of its atom's shortest bond.", "The values with spin–orbit coupling rest on a further run, with no atom moved and the spins started along c. All the others leave it out. A small change in an actinide's spin doesn't show that the coupling matters little.", "A partly filled 5f shell has several states in r²SCAN, and a calculation can end in one that is up to 0.1 eV per atom above the lowest, with another gap and another ranking of the magnetic orders. In our tests, r²SCAN's volumes for metals with moments on plutonium ran from 6% too small to 10% too large. In our tests, r²SCAN put plutonium's dihalides, Pu₂Cl₅ and Pu₂Br₅ 50 to 150 meV per atom below mixtures of the metal and the trihalide. That is doubtful, since a study of the phase diagram of Pu and PuCl₃ found no lower chloride (Los Alamos report LADC-5728).", "The moments on plutonium are the spins alone, without the orbital moment, which opposes the spin and is usually as large or larger. The real moments on plutonium, and their order, may be quite different, and in many such metals they vanish. With five 5f electrons plutonium's real moment is about 1 μB at most, and with six it is zero, so a larger spin here doesn't mean a larger real moment.", "DFT can miss strong correlation in the 5f bands of plutonium, so the real states at the Fermi level may be quite different.", "Without a U, r²SCAN+rVV10 can turn an insulating oxide or halide with moments into a metal.", "r²SCAN+rVV10 can give a metal moments that are too large, or that the real one lacks, and can choose the wrong order."], "caution": "Some of these results are doubtful; see the notes after them.", "values": {"magnetic_order": "antiferromagnetic", "kind_of_order_is_decided_in_this_method": true, "net_moment_μB_per_formula_unit": 0.0, "site_moments_μB": {"Pu": [5.13, -5.13]}, "with_spin_orbit": {"sizes_of_spin_moments_μB": {"Pu": 4.93}}, "without_it_on_the_same_k_points": {"sizes_of_spin_moments_μB": {"Pu": 5.13}}, "list_of_orders_from_another_structure_or_filling": [{"order": "the ground state's order (spins opposed in 2/3 of the Pu–Pu pairs at 7.94 Å and all at 9.85 Å)", "energy_meV_per_magnetic_atom": -60}, {"order": "spins opposed in 2/3 of the Pu–Pu pairs at 7.94 Å and none at 9.85 Å", "energy_meV_per_magnetic_atom": -33}, {"order": "parallel spins", "energy_meV_per_magnetic_atom": 0}, {"order": "spins opposed in none of the Pu–Pu pairs at 7.94 Å and all at 9.85 Å", "energy_meV_per_magnetic_atom": 31}]}, "structure": {"cell": {"a": 7.98, "c": 9.759}, "sites": [["Cs", "1a", 0, 0, 0], ["Cs", "2d", "1/3", "2/3", 0.3225], ["Cd", "2d", "1/3", "2/3", 0.8463], ["Pu", "1b", 0, 0, 0.5], ["Br", "3e", 0.5, 0, 0], ["Br", "6i", 0.1713, 0.8287, 0.6689]], "relaxed_in": "r²SCAN+rVV10", "starting_structure": "a calculated one from the Alexandria database"}, "ground_state": {"method": "r²SCAN+rVV10", "program": "dft", "energy_above_hull_meV_per_atom": 55}, "notes_on_the_results": {"notes": ["By their coarse meshes of k-points, the list's energies can be several meV off.", "Spins are opposed in 2/3 of the Pu–Pu pairs at 7.98 Å and in all at 9.76 Å. The spins form alternating (011) layers, 5.6 Å apart. With its spins parallel, the net moment is 5.57 μB per formula unit, which counts the spin outside the spheres too.", "This is the lowest state found from six collinear starts. The list's distances and energies, per Pu, are from rougher runs with fewer k-points, on the structure to which parallel spins first relaxed. With the two compared states relaxed and with the full k-points, this state lies 11.9 meV per Pu below parallel spins.", "Parallel spins gain 47 meV per Pu on leaving the crystal's symmetry, under which the electrons share a degenerate level's orbitals equally. That comes from filling some of those orbitals rather than others, together with the distortion, and mostly from the filling if the atoms hardly move. The comparison of the orders allows for it.", "Spin–orbit coupling, which the search of orders leaves out, splits an f shell's levels by itself, so the real crystal may gain nothing by distorting.", "In its magnetic order, a distortion shifts atoms by up to 0.02 Å, which is averaged out in the structure that is given.", "The list is from before parallel spins gained 47 meV per Pu, so its differences hold much of that gain, and aren't couplings of the spins."]}}